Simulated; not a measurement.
{"title": "COF₂ breaking its C–F bond, on bare Ge(111), with adatoms and rest atoms (2×2)", "sort": "an etchant's dissociation", "process": "chemical etching, by neutral molecules or atoms in a vacuum, with no ions, light or solvent", "equation": "the surface + COF₂(g) → COF (on 1 Ge) + F (on 1 Ge)", "notation": "A star marks an atom that is bound to the rest of the solid, a dot a dangling bond, and (g) one molecule or atom in the gas.", "surface": "bare Ge(111), with adatoms and rest atoms (2×2).", "molecules": ["COF₂, carbonyl fluoride"], "series": [{"series": "A molecule breaks one of its bonds on a bare surface (the surface: bare Ge(111), with adatoms and rest atoms (2×2))", "what_changes": "the etchant", "here": "COF₂"}, {"series": "A molecule breaks one of its bonds on a bare surface (the etchant: COF₂)", "what_changes": "the surface and its site", "here": "bare Ge(111), with adatoms and rest atoms (2×2)"}], "method": {"slab": "The slab was cut from the bulk crystal, with 3 bilayers, adatoms on T4 sites and an H-capped back. The lowest bilayer and its H are held. For this record DFT relaxed all but the 36 held atoms of the slab's 87 (Ge₇₅H₁₂), in a periodic cell of 13.86 by 13.86 Å at 120° (1.66 nm²) that is 27.5 Å high. The cell's sides and the held atoms' places were set beforehand, with our DFT code, another plane-wave PAW code.", "dft": "Plane-wave PAW DFT in VASP 6.6.1, with a cutoff of 500 eV, a 2×2 mesh of k-points shifted from Γ by 0.5 and 0.5 of a step, Gaussian smearing of 0.01 eV and a dipole correction. Each gas is one molecule in a box, at the same cutoff. The PAW datasets are VASP's C_GW_new, F_GW_new, Ge_GW, Ge_d, H_GW and O_GW_new, whose projectors are applied in real space on slabs. Of an element's two, the one with the d shell as valence is for its atoms in the bonds that the search named, those that leave, those bound to N, O or F before the step, and a gas's. Structures were converged on r²SCAN+rVV10's own forces, to 0.045 eV/Å unless a doubt says otherwise, by our optimiser, in which a learned potential only chooses the next point. Each energy is then a single point from a fresh start, with its total moment held at a whole number. Where a closed shell on a slab had orbitals that polarise easily, or a narrow gap, a start with opposed moments was tried too, and a triplet if that won, if the gap was narrow or, in r²SCAN+rVV10, if one atom had filled and empty levels close together. A molecule with a small gap was tried at other total moments. Other methods began from r²SCAN+rVV10's moments, and on a slab kept an open shell's total. The lowest state is given, and that search can miss a lower one. The values in HSE06-D3(BJ), rev-vdW-DF2 and RPBE are such single points on r²SCAN+rVV10's structures, and not those methods' own minima or saddles. RPBE has no dispersion term, so can put a state that dispersion binds, as it does a large adsorbed molecule, far too high. Short launches in RPBE start each run, seed its spins, and print the charges of r²SCAN+rVV10's orbitals, which they then hold still. Their energies and forces, of which VASP can warn, aren't used. HSE06's exact exchange is on VASP's coarser grid (PRECFOCK = Fast), which by an estimate puts about 1% of such cases off by 0.02 to 0.05 eV, or over 10% of a small value.", "search": "Paths were searched with the potential PET-MAD (PET-MAD-S 1.6, learned from r²SCAN without spin), with D3(BJ) added. From 4 choices of reacting atoms it relaxed 112 poses with the bonds half made, tried to climb from 18 of them to saddles, and drove the bonds from 10 other starts, and found 23 paths, repeats included. The choices were of these sorts: with only F drawn to Ge; with F drawn to Ge and C to Ge. 3 of the lowest paths were then tried in DFT. The record gives one that runs downhill from the gas if there is one, and otherwise the lowest, preferring those without side reactions. Each saddle has a negative curvature in DFT, and was followed down on both sides. A lower path, or another reaction altogether, may exist. Any barrier between the gas and the path's start wasn't searched for in DFT. Beside those counts, a second search from 40 new starts, with another learned potential, offered DFT no further path. The lowest product was also sought by a second search, from new starts.", "zero_point_terms": "They are harmonic, from the vibrations of 8 atoms at and around the reacting bonds, with all the others held. DFT's are from central differences of 0.03 Å, which soften the turning of an X–H, so that a free H₂'s or HF's reads up to about 200i cm⁻¹. "}, "known_errors": ["This sort of step hasn't been checked against measurements. Where 17 saddles from the same search were set against experiments, mostly for small molecules on silicon and metals, r²SCAN+rVV10's energy from the gas was off by 0.38 eV on average (70% of their mean size), and too low in 16. These checks, and any counts of repeated searches, are from calculations in our DFT code, another code. The quickest 26 of 28 steps that were searched afresh in both codes had the same sort of outcome, though in one a search found only a part of the path. Their r²SCAN+rVV10 barriers and other energies differed by a mean 0.018 eV (under 2%), and by at most 0.05 eV but for two reaction energies (0.13 and 0.28 eV), whose searches probably found different products. The other 2 weren't compared.", "In a random 44 steps with a whole barrier, a harder search from another seed moved that by a mean 0.04 eV (3%), and lowered no highest saddle by over 0.05 eV, but in two it found only a barrier 0.3 or 0.5 eV (5 or 48%) higher. Of eight with a partial or stray path, it lowered one by 1.05 eV (75% of those barriers' mean). Of 11 with no barrier, it gave a saddle in one. ", "Energies are electronic ones, extrapolated to no smearing, with no zero-point, thermal or entropy terms and no spin–orbit coupling. They hold for this slab and coverage, and the slab's size wasn't varied for this case.", "The usual search tries only some starts, at nearby pairs of sites, so for a dissociation it can miss a much easier route, such as an attack from another side or by a farther atom."], "doubts": ["Some of these results are doubtful; see the notes after them."], "reacting_bonds": {"mechanism_searched": "One C–F bond parts. The halves were drawn towards open atoms of the surface, but are free to end anywhere, or to part further.", "site_and_mechanism": "with only F drawn to Ge", "bonds_to_break": ["F90–C88"], "pairs_that_the_search_drew_together": ["Ge63–F90"]}, "outcome": "Two saddles were found on the path.", "values": [{"quantity": "barrier, with further reactions", "definition": "The energy of saddle 2 less that of intermediate 1. It's the path's largest rise from a minimum to a later saddle. Each method takes its own largest such value, among the sound states that it calculated, so in RPBE it's from the adsorbed complex to saddle 2. It isn't that of the equation as written, since other bonds have changed too (in intermediate 1, Ge67–Ge74 parted).", "eV": {"r²SCAN+rVV10": 0.6, "HSE06-D3(BJ)": 0.69, "rev-vdW-DF2": 0.45, "RPBE": 0.46}, "agreement": "The slab's 3 methods with dispersion span 0.24 eV, or 40% of r²SCAN+rVV10's value.", "zero_point_term_to_add_eV": {"r²SCAN+rVV10": -0.06}}, {"quantity": "saddle's energy from the gas", "definition": "The energy of saddle 2 less that of the reactants apart. It's negative where the saddle lies below the gas's level.", "eV": {"r²SCAN+rVV10": -0.07, "HSE06-D3(BJ)": 0.18, "rev-vdW-DF2": -0.02, "RPBE": 0.56}, "agreement": "The slab's 3 methods with dispersion disagree on the sign, and span 0.25 eV. RPBE, without dispersion, has the opposite sign to r²SCAN+rVV10.", "zero_point_term_to_add_eV": {"r²SCAN+rVV10": -0.05}}, {"quantity": "reverse barrier", "definition": "The energy of saddle 2 less that of the path's end. It's the largest such rise on the way back from the path's end.", "eV": {"r²SCAN+rVV10": 1.5, "HSE06-D3(BJ)": 1.64, "rev-vdW-DF2": 1.31, "RPBE": 1.58}, "agreement": "The slab's 3 methods with dispersion span 0.33 eV, or 22% of r²SCAN+rVV10's value.", "zero_point_term_to_add_eV": {"r²SCAN+rVV10": -0.02}}, {"quantity": "largest rise, with further reactions", "definition": "Each method's own largest rise from one state to a later one, between the reactants and the products, among the states that it calculated. In r²SCAN+rVV10 it's from intermediate 1 to saddle 2. It isn't that of the equation as written, since other bonds have changed too (in intermediate 1, Ge67–Ge74 parted).", "eV": {"r²SCAN+rVV10": 0.6, "HSE06-D3(BJ)": 0.69, "rev-vdW-DF2": 0.45, "RPBE": 0.56}, "agreement": "The slab's 3 methods with dispersion span 0.24 eV, or 40% of r²SCAN+rVV10's value.", "zero_point_term_to_add_eV": {"r²SCAN+rVV10": -0.06}}, {"quantity": "adsorption energy", "definition": "The energy of the adsorbed complex less that of the reactants apart. It's negative where the gas binds, before it reacts. Only places near the reacting sites were searched.", "eV": {"r²SCAN+rVV10": -0.26, "HSE06-D3(BJ)": -0.25, "rev-vdW-DF2": -0.21, "RPBE": 0.09}, "agreement": "The slab's 3 methods with dispersion agree on the sign, and span 0.05 eV, or 19% of r²SCAN+rVV10's value. RPBE, without dispersion, has the opposite sign to r²SCAN+rVV10.", "zero_point_term_to_add_eV": {"r²SCAN+rVV10": 0.01}}, {"quantity": "reaction energy", "definition": "The energy of the path's end less that of the reactants apart. It's negative where the step releases energy. The product is the minimum in which this path ends, and may not be the lowest.", "eV": {"r²SCAN+rVV10": -1.57, "HSE06-D3(BJ)": -1.46, "rev-vdW-DF2": -1.33, "RPBE": -1.02}, "agreement": "The slab's 3 methods with dispersion agree on the sign, and span 0.24 eV, or 15% of r²SCAN+rVV10's value. RPBE, without dispersion, has the same sign as r²SCAN+rVV10.", "zero_point_term_to_add_eV": {"r²SCAN+rVV10": -0.03}}], "rate_constants": {"about": "log₁₀ of rates in s⁻¹ over one saddle at one site, by harmonic transition-state theory. Each takes its method's energies, and r²SCAN+rVV10's quantum vibrations of the atoms that the zero-point terms cover, with those under 50 cm⁻¹ raised to that. The spread is that of the methods with dispersion. It isn't the whole error, since tunnelling, other paths, anharmonic motion and the other atoms' entropy are left out. None is given where a barrier is too low for the theory, or from a molecule that the method binds by under 3kT. They haven't been checked against measurements, and aren't rates of growth or etching.", "tables": [{"of": "From the gas over saddle 2. It's for a free site and an ideal gas at 1 Torr, and holds while adsorbed molecules mostly desorb again. None is given where they would mostly fill the site.", "rates": [{"celsius": 25, "log10_per_second": {"r²SCAN+rVV10": 2.5, "HSE06-D3(BJ)": -1.7, "rev-vdW-DF2": 1.7, "RPBE": -8.1}, "spread_in_decades": 4.2}, {"celsius": 250, "log10_per_second": {"r²SCAN+rVV10": 2.0, "HSE06-D3(BJ)": -0.4, "rev-vdW-DF2": 1.5, "RPBE": -4.1}, "spread_in_decades": 2.4}, {"celsius": 600, "log10_per_second": {"r²SCAN+rVV10": 2.0, "HSE06-D3(BJ)": 0.5, "rev-vdW-DF2": 1.7, "RPBE": -1.6}, "spread_in_decades": 1.5}]}, {"of": "Backwards from the path's end over saddle 2. ", "rates": [{"celsius": 25, "log10_per_second": {"r²SCAN+rVV10": -13.1, "HSE06-D3(BJ)": -15.5, "rev-vdW-DF2": -9.9, "RPBE": -14.5}, "spread_in_decades": 5.6}, {"celsius": 250, "log10_per_second": {"r²SCAN+rVV10": -2.3, "HSE06-D3(BJ)": -3.7, "rev-vdW-DF2": -0.5, "RPBE": -3.1}, "spread_in_decades": 3.2}, {"celsius": 600, "log10_per_second": {"r²SCAN+rVV10": 3.4, "HSE06-D3(BJ)": 2.6, "rev-vdW-DF2": 4.5, "RPBE": 2.9}, "spread_in_decades": 1.9}]}]}, "notes": ["A separate search over sites and conformers found no product of this equation alone that lies more than 0.05 eV below this path's."], "states": {"about": "All of these are r²SCAN+rVV10's, unless a key names another method. An atom's number is its place in the cell, and a bonded neighbour is any atom within about 1.3 times the sum of the covalent radii, which at a saddle can be a mere contact. Energies count from the surface before the step, with any arriving gas far away. An imaginary wavenumber is from DFT's curvature along a direction that the optimiser's model gave, so its size is roughly a lower limit. Stiff vibrations are the harmonic ones above 1300 cm⁻¹, of the atoms around the reacting bonds alone. A slab's gap and edges are those of the whole thin slab at its k-points, surface states and underside included, so they aren't the material's own. Those points omit Γ, so they can overstate even the slab's gap, and serve only to compare states. Where a molecule has no bound empty level, its LUMO is a state of its box. The dipole is the whole cell's, and is positive where its positive end is on top. Bader's charges are left out where their basins were doubtful, and on a slab with covalent bonds between like atoms, where their signs can mislead. Hirshfeld's are on another scale, and are usually several times smaller. ", "in_order": [{"state": "the surface before the step", "is": "a minimum", "bonded_neighbours_Å": {"Ge63": "Ge59 2.48, Ge51 2.48, Ge50 2.48"}, "hirshfeld_charges_e": {"Ge63": -0.06}, "gap_eV": {"r²SCAN+rVV10": 0.59, "HSE06-D3(BJ)": 0.86}, "band_edges_from_the_vacuum_eV": {"r²SCAN+rVV10": {"highest_filled": -4.79, "lowest_empty": -4.2}, "HSE06-D3(BJ)": {"highest_filled": -4.87, "lowest_empty": -4.01}}, "dipole_e_Å": -0.23}, {"state": "the arriving gas", "is": "a molecule of COF₂", "lengths_Å": {"F90–C88": 1.32}, "stiff_vibrations_per_cm": [1967], "bonded_neighbours_Å": {"C88": "O89 1.17, F90 1.32, F91 1.32", "F90": "C88 1.32"}, "hirshfeld_charges_e": {"C88": 0.34, "F90": -0.06}, "homo_lumo_gap_eV": {"r²SCAN+rVV10": 7.49, "HSE06-D3(BJ)": 9.05}}, {"state": "the adsorbed complex", "is": "a minimum off the path, the lowest that was found with the gas whole, which may lie at another site", "energy_eV": -0.26, "lengths_Å": {"F90–C88": 1.32, "C88–Ge63": 3.4, "F90–Ge74": 3.52}, "stiff_vibrations_per_cm": [1939], "bonded_neighbours_Å": {"Ge63": "Ge59 2.47, Ge51 2.47, Ge50 2.48", "Ge74": "Ge54 2.60, Ge66 2.63, Ge64 2.63, Ge67 2.64", "C88": "O89 1.18, F91 1.32, F90 1.32", "F90": "C88 1.32"}, "hirshfeld_charges_e": {"Ge63": -0.08, "Ge74": 0.07, "C88": 0.32, "F90": -0.05}, "gap_eV": {"r²SCAN+rVV10": 0.59, "HSE06-D3(BJ)": 0.86}, "dipole_e_Å": -0.15}, {"state": "the path's start", "is": "a minimum", "energy_eV": -0.23, "lengths_Å": {"F90–C88": 1.32, "Ge63–F90": 3.48}}, {"state": "saddle 1", "is": "a saddle", "energy_eV": -0.08, "lengths_Å": {"F90–C88": 1.35, "Ge63–F90": 2.99}, "stiff_vibrations_per_cm": [1747], "bonded_neighbours_Å": {"Ge63": "Ge59 2.45, Ge51 2.45, Ge50 2.45", "C88": "O89 1.20, F91 1.35, F90 1.35", "F90": "C88 1.35"}, "hirshfeld_charges_e": {"Ge63": -0.03, "C88": 0.24, "F90": -0.1}, "gap_eV": {"r²SCAN+rVV10": 0.6, "HSE06-D3(BJ)": 0.87}, "dipole_e_Å": -0.55}, {"state": "intermediate 1", "is": "a minimum", "energy_eV": -0.67, "lengths_Å": {"F90–C88": 1.37, "Ge63–F90": 2.84}, "bonded_neighbours_Å": {"Ge63": "C88 2.04, Ge50 2.42, Ge51 2.43, Ge59 2.43", "C88": "O89 1.33, F90 1.37, F91 1.39, Ge63 2.04", "F90": "C88 1.37"}, "hirshfeld_charges_e": {"Ge63": 0.05, "C88": 0.16, "F90": -0.12}, "gap_eV": {"r²SCAN+rVV10": 0.45, "HSE06-D3(BJ)": 0.69}, "dipole_e_Å": -0.51, "other_bonds_since_the_reactants": "Ge63–C88 and Ge74–O89 formed, and Ge67–Ge74 parted"}, {"state": "saddle 2", "is": "a saddle", "energy_eV": -0.07, "lengths_Å": {"F90–C88": 1.64, "Ge63–F90": 2.68}, "stiff_vibrations_per_cm": [1650], "bonded_neighbours_Å": {"Ge63": "C88 2.03, Ge51 2.42, Ge59 2.42, Ge50 2.43", "C88": "O89 1.21, F91 1.40, F90 1.64, Ge63 2.03", "F90": "C88 1.64"}, "hirshfeld_charges_e": {"Ge63": 0.06, "C88": 0.14, "F90": -0.24}, "gap_eV": {"r²SCAN+rVV10": 0.59, "HSE06-D3(BJ)": 0.87}, "dipole_e_Å": -0.87}, {"state": "the path's end", "is": "a minimum", "energy_eV": -1.57, "lengths_Å": {"F90–C88": 4.96, "Ge63–F90": 5.69}, "stiff_vibrations_per_cm": [1835], "bonded_neighbours_Å": {"Ge63": "C88 2.00, Ge51 2.43, Ge59 2.43, Ge50 2.44", "C88": "O89 1.18, F91 1.38, Ge63 2.00", "F90": "Ge75 1.77"}, "hirshfeld_charges_e": {"Ge63": 0.06, "C88": 0.14, "F90": -0.26}, "gap_eV": {"r²SCAN+rVV10": 0.54, "HSE06-D3(BJ)": 0.81}, "dipole_e_Å": -0.77, "other_bonds_since_the_reactants": "Ge63–C88 and Ge75–F90 formed"}]}, "structures": {"about": "Positions in Å of the reacting groups and the atoms that hold them, with the vacuum along +z. The minima and saddles are r²SCAN+rVV10's. The slab is periodic in its plane, so two bonded atoms may be printed a cell apart.", "the path's start": "Ge50 2.16 4.02 14.23; Ge51 -1.06 5.88 14.23; Ge59 -1.07 2.14 14.22; Ge63 0.00 4.00 15.43; Ge75 -4.61 4.00 16.24; C88 0.40 4.84 18.57; O89 0.92 5.88 18.38; F90 -0.89 4.65 18.73; F91 1.01 3.69 18.75", "saddle 1": "Ge50 2.20 4.02 14.22; Ge51 -1.08 5.92 14.22; Ge59 -1.10 2.10 14.22; Ge63 0.00 4.00 15.30; Ge75 -4.60 4.01 16.24; C88 0.25 4.61 17.72; O89 0.80 5.68 17.69; F90 -1.05 4.48 18.06; F91 0.87 3.48 18.12", "saddle 2": "Ge50 2.28 4.01 14.21; Ge51 -1.13 5.99 14.16; Ge59 -1.14 2.02 14.19; Ge63 -0.02 4.01 15.00; Ge75 -4.43 4.02 16.29; C88 -0.21 4.30 17.00; O89 0.12 5.37 17.47; F90 -1.83 4.07 16.98; F91 0.16 3.12 17.65", "the path's end": "Ge50 2.35 4.01 14.17; Ge51 -1.17 6.03 14.21; Ge59 -1.18 1.99 14.22; Ge63 0.01 4.01 14.87; Ge75 -4.63 4.01 16.45; C88 0.19 4.14 16.86; O89 0.23 5.12 17.53; F90 -4.58 4.02 18.22; F91 0.36 2.91 17.44"}, "notes_on_the_results": {"doubts": ["The (2×2) pattern is a model of the real face's larger c(2×8) reconstruction.", "By intermediate 1, Ge67–Ge74 parted too. The search didn't ask for that, and the energies include it."]}, "run_times": ["search for the step's paths with the learned potential PET-MAD and D3(BJ) (91 atoms): 1,877 s on 16 vCPUs (AMD EPYC).", "starts for a second search with the learned potential PET-MAD and D3(BJ) (91 atoms): 368 s on 8 vCPUs (AMD EPYC).", "searches for saddles and their ends with a learned potential, and not DFT (91 atoms): 33 s on one shared H100.", "r²SCAN+rVV10 relaxation in VASP, with the learned potential PET-MAD choosing the steps, 8 runs (87 to 91 atoms): 611 to 2,042 s each on 32 vCPUs (AMD EPYC, Intel Xeon).", "r²SCAN+rVV10 single point in VASP, after a rough start in RPBE, 13 runs (87 to 91 atoms): 2,042 to 3,937 s each on 32 vCPUs (AMD EPYC, Intel Xeon).", "r²SCAN+rVV10 relaxation of a molecule in VASP, with the learned potential PET-MAD choosing the steps (4 atoms): 619 s on 8 vCPUs (AMD EPYC).", "r²SCAN+rVV10 single point of a molecule in VASP, after a rough start in RPBE (4 atoms): 80 s on 8 vCPUs (AMD EPYC).", "r²SCAN+rVV10 search for saddles and their ends in VASP, with the learned potential PET-MAD choosing the steps (91 atoms): 42,848 s on 32 vCPUs (AMD EPYC).", "search for the lowest product with the learned potential PET-MAD and D3(BJ) (91 atoms): 365 s on 16 vCPUs (AMD EPYC).", "first guesses at the step's saddles with the learned potential PET-MAD and D3(BJ) (91 atoms): 213 s on 16 vCPUs (Intel Xeon).", "relaxations with a learned potential, and not DFT (91 atoms): 47 s on one shared H100.", "checks of the proposed structures with the learned potential PET-MAD and D3(BJ) (91 atoms): 13 s on 8 vCPUs (Intel Xeon).", "rev-vdW-DF2 single point of a molecule in VASP, after a rough start in RPBE (4 atoms): 43 s on 8 vCPUs (AMD EPYC).", "RPBE single point of a molecule in VASP, after a rough start in RPBE (4 atoms): 26 s on 8 vCPUs (AMD EPYC).", "HSE06-D3(BJ) single point of a molecule in VASP, after a rough start in RPBE (4 atoms): 36 s on 8 vCPUs (AMD EPYC).", "a single point in VASP, with no result as it ran out of memory: 512 s on 16 vCPUs (Intel Xeon).", "rev-vdW-DF2 single point in VASP, after a rough start in RPBE, 6 runs (87 to 91 atoms): 723 to 1,379 s each on 32 vCPUs (AMD EPYC, Intel Xeon).", "RPBE single point in VASP, after a rough start in RPBE (87 atoms): 600 s on 16 vCPUs (AMD EPYC).", "HSE06-D3(BJ) single point in VASP, after a rough start in RPBE, 6 runs (87 to 91 atoms): 1,058 to 15,040 s each on 32 vCPUs (AMD EPYC, Intel Xeon).", "RPBE single point in VASP, after a rough start in RPBE, 5 runs (91 atoms): 517 to 1,039 s each on 32 vCPUs (AMD EPYC, Intel Xeon).", "r²SCAN+rVV10 force constants by finite differences in VASP, 6 runs (87 to 91 atoms): 7,649 to 19,073 s each on 32 vCPUs (AMD EPYC, Intel Xeon).", "r²SCAN+rVV10 force constants by finite differences in VASP (4 atoms): 555 s on 8 vCPUs (AMD EPYC)."]}